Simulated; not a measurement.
{"formula": "C12H8O3", "space_group": "P-1", "property": "effective masses", "method": {"name": "r²SCAN+rVV10 without spin–orbit coupling or phonons, as the bare bands' conductivity masses, averaged over each edge's carriers at 300 K", "program": "The DFT code and BoltzTraP2 26.3.1"}, "notes": ["A carrier's mass is the harmonic mean over directions.", "The distance to the next band is the least at one k-point, among the states within 0.1 eV of the edge.", "Values are capped at 50 mₑ. A heavier mass is only rough, and the interpolation's noise can make it far too light.", "Coordinates of k are in the reciprocal axes of the conventional cell.", "The remaining notes are on the crystal's structure and ground state.", "In a crystal of molecules, the gap in r²SCAN+rVV10 was typically 35 to 45% narrower than by G₀W₀ in our tests."], "caution": "Some of these results are doubtful; see the notes after them.", "structure": {"cell": {"a": 7.087, "b": 7.212, "c": 9.154, "alpha": 70.27, "beta": 81.67, "gamma": 75.22}, "sites": [["C", "2i", 0.0177, 0.1769, 0.0711], ["C", "2i", 0.0401, 0.5321, 0.6886], ["C", "2i", 0.0499, 0.9455, 0.7842], ["C", "2i", 0.0709, 0.3899, 0.8329], ["C", "2i", 0.0794, 0.6823, 0.0631], ["C", "2i", 0.1532, 0.3945, 0.3519], ["C", "2i", 0.2146, 0.1757, 0.0395], ["C", "2i", 0.2722, 0.6071, 0.1056], ["C", "2i", 0.2888, 0.9446, 0.2844], ["C", "2i", 0.3066, 0.4629, 0.2503], ["C", "2i", 0.3565, 0.0594, 0.1456], ["C", "2i", 0.4113, 0.8155, 0.4147], ["H", "2i", 0.159, 0.5858, 0.6112], ["H", "2i", 0.1832, 0.2801, 0.4637], ["H", "2i", 0.3566, 0.859, 0.5193], ["H", "2i", 0.3918, 0.6572, 0.027], ["H", "2i", 0.405, 0.6576, 0.4397], ["H", "2i", 0.4561, 0.3989, 0.2832], ["H", "2i", 0.4381, 0.1691, 0.6162], ["H", "2i", 0.5098, 0.0618, 0.1259], ["O", "2i", 0.097, 0.9404, 0.3178], ["O", "2i", 0.2166, 0.9629, 0.7387], ["O", "2i", 0.2508, 0.3025, 0.8961]], "relaxed_in": "r²SCAN+rVV10", "starting_structure": "a measured one from the Crystallography Open Database"}, "values": {"electron_mass_mₑ": 2.0, "electron_masses_by_direction_mₑ": {"at 19° from [1−11]": 0.85, "at 18° from [1−1−1]": 4.0, "at 3° from [110]": 11}, "electron_density_of_states_mass_mₑ": 3.1, "effective_density_of_conduction_states_at_300_K_per_cm3": 1.4e+20, "conduction_bottom_at": "zone-boundary point k = (0.5, 0.5, 0.5)", "distance_to_the_next_conduction_band_eV": 0.19, "hole_mass_mₑ": 4.0, "hole_masses_by_direction_mₑ": {"at 17° from the normal to the ab plane": 1.7, "at 16° from b": 6.8, "at 4° from the normal to the bc plane": "over 50"}, "hole_density_of_states_mass_mₑ": 7.3, "effective_density_of_valence_states_at_300_K_per_cm3": 4.9e+20, "valence_top_at": "zone-boundary point k = (0, 0.5, 0.5)", "distance_to_the_next_valence_band_eV": 0.22}, "ground_state": {"method": "r²SCAN+rVV10", "program": "dft", "energy_above_hull_meV_per_atom": 227, "magnetic_order": "none"}, "notes_on_the_results": {"notes": ["Holes, whose edge lies at the zone-boundary point k = (0, 0.5, 0.5): 1.72 mₑ at 17° from the normal to the ab plane, 6.75 at 16° from b and 74 at 4° from the normal to the bc plane, with a harmonic mean of 4.04. Their density-of-states mass, with all bands and valleys, is 7.26 mₑ. At the edge's own wavevector, the next band lies 0.62 eV lower. Among the states within 0.1 eV of the edge, that vertical distance falls to about 0.22 eV."], "on_the_method": {"known_error": "We have no test on crystals of molecules or on bands as narrow as its holes', whose masses depend strongly on the functional, and whose real carriers often hop as small polarons."}}, "run_times": {"this_property": ["r²SCAN+rVV10 single point with band energies, 6 runs (46 atoms, 24 k-points): from 7 s (bands at 1 k-point) to 32 s (bands at 320 k-points) on 16 vCPUs (AMD EPYC), summing to 2.1 min.", "BoltzTraP2, band interpolation and Boltzmann transport (46 atoms, 4 bands, 613 irreducible k-points): 5 s on 4 vCPUs (AMD EPYC).", "Together these used 34 vCPU-minutes."]}}